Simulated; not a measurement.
{"formula": "GeSi", "space_group": "P2_1", "property": "band gap", "method": {"name": "HSE06, without phonons or spin–orbit coupling, but for the values that name the coupling", "program": "dft", "known_error": "In our tests on 150 semiconductors to which it gave 1 to 4 eV, HSE06 missed the measured gap by 0.3 eV on average, and was up to about 1 eV too narrow in ionic ones."}, "notes": ["In our tests on 16 gaps under 4 eV, HSE06 with the coupling was 0.2 eV narrower than measured on average, and it can be 1 eV narrower in an ionic crystal.", "Coordinates of k are in the reciprocal axes of the conventional cell."], "structure": {"cell": {"a": 11.099, "b": 5.55, "c": 11.099, "beta": 90}, "sites": [["Ge", "2a", 0.0009, 0, 0.3764], ["Ge", "2a", 0.123, 0.2595, 0.9978], ["Ge", "2a", 0.1269, 0.7593, 0.7498], ["Ge", "2a", 0.247, 0.0003, 0.1262], ["Ge", "2a", 0.249, 0.5078, 0.3783], ["Ge", "2a", 0.3731, 0.7491, 0.9979], ["Ge", "2a", 0.3768, 0.2493, 0.2538], ["Ge", "2a", 0.4971, 0.0082, 0.8716], ["Si", "2a", 0.0008, 0.5077, 0.1264], ["Si", "2a", 0.1231, 0.7494, 0.2501], ["Si", "2a", 0.1268, 0.2496, 0.5016], ["Si", "2a", 0.2507, 0.5009, 0.8715], ["Si", "2a", 0.2526, 0.008, 0.6234], ["Si", "2a", 0.373, 0.2592, 0.7459], ["Si", "2a", 0.3769, 0.759, 0.5017], ["Si", "2a", 0.4972, 0.5012, 0.6216]], "relaxed_in": "r²SCAN", "starting_structure": "a calculated one from the Alexandria database"}, "values": {"band_gap_eV": 1.0, "gap_type": "indirect", "valence_top_at": "Γ", "conduction_bottom_at": "zone-boundary point k = (0, 0, 0.5)", "least_direct_gap_eV": 1.12, "least_direct_gap_at": "Γ", "band_gap_with_spin_orbit_eV": 0.95}, "measured": ["Measured on Si0.5Ge0.5 (alloy, amorphous): optical gap 1.45 eV (film, hydrogenated a-Si,Ge:H, about 50 at.% Ge, glow discharge, Tauc plot).", "Measured on Si0.5Ge0.5 (alloy, amorphous): optical gap 1.43 eV (film, hydrogenated a-Si,Ge:H, about 50 at.% Ge, magnetron sputtered, Tauc plot)."], "ground_state": {"method": "r²SCAN", "program": "dft", "energy_above_hull_meV_per_atom": 8, "band_gap_eV": 0.67, "magnetic_order": "none"}, "notes_on_the_results": {"notes": ["At their nearest, the two edges' k-points lie 0.28 Å⁻¹ apart.", "The gap with spin–orbit coupling is HSE06's, less the 0.05 eV that the coupling takes from the gap in r²SCAN on this structure."]}, "run_times": {"this_property": ["HSE06 single point with band energies (32 atoms, 18 k-points, bands at 6 k-points): 87 s on 32 vCPUs (AMD EPYC).", "r²SCAN+SOC single point with band energies (32 atoms, 24 k-points, with a search for the band edges over many further k-points): 4.3 min on 16 vCPUs (AMD EPYC).", "Together these used 1.9 vCPU-hours.", "Of these, the runs added for a study of the band edges with spin–orbit coupling (methods run: r²SCAN+SOC) used 70 vCPU-minutes.", "A calculation may also rest on runs that weren't added for it."]}}